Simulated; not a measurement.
{"material": "amorphous SiO₂/largely crystalline HfO₂ with an oxide layer of 50% Tb and 50% Zr", "family": "dipole layers between amorphous silica and largely crystalline hafnia", "design": {"dopant": "Zr", "codopant": "Tb", "share": 50}, "added_cations_1e14_per_cm2": {"Tb": 3.63, "Zr": 3.63}, "method": "Learned potentials made this structure. NEP89 quenched the two films, and PET-MAD relaxed them, and then, with every mass set to 25 u, melted the middle of the stack at 5000 K, held it at 3200 K for 4.5 ps, cooled it to 1400 K in 9 ps and then to 100 K, and relaxed it. r²SCAN in our DFT code at 500 eV (PAW, Γ point, dipole correction) then relaxed it for up to 12 steps, towards 0.12 eV/Å. Atoms tagged 0 stayed where the potentials put them, and those tagged 2 moved as one body. The undoped stacks' and crystalline oxides' values were calculated beforehand in our DFT code, with the same PAW files. A threshold shift is the vacuum step of a blank, which is the same stack with a layer of HfO₂, less this stack's. The learned potential is poor for open 4f shells, so it melted Y in place of Tb, and only the DFT relaxation tells the two apart. There Tb is trivalent, with its 4f electrons held in the core, so their levels are left out of the gap.", "check_against_measurements": "This method missed its check: for six elements, differences between mean shifts were 0.32 V off, where 0.25 was allowed and predicting no change gives 0.44. That supports a large change's direction, and not its size. The other quantities are unchecked. No measured shift was compared for Tb. No measured shift was compared for Zr.", "limits": "There is no silicon channel, gate metal or fixed charge, and the layer was put at the interface by hand. The potentials have no explicit long-range electrostatics. PET-MAD's energies favour large dipoles more than r²SCAN's do, so it probably exaggerates differences between layers. The slab's free faces can set its gap. The melt's height is fixed by an assumed volume for each oxide, which the added thickness mostly repeats.", "note": "This is one small glass. Its step scatters from glass to glass by 0.6 to 1.2 V, depending on the layer, so only the mean of many is a prediction. A state's shares are as our DFT code divides it among the atoms, and another division would give other shares.", "caution": "Some of these results are doubtful; see the notes after them.", "zero_of_the_shifts": "The blank only adds HfO₂ to HfO₂, which should shift nothing, yet its vacuum step lies 0.26 ± 0.05 V from that of the stack with no layer, for an unknown cause. So the zero of these shifts is unsure by about that much, and those from the blank were mostly more negative than the measured ones.", "threshold_shift_of_all_cells_V": {"mean": -0.348, "standard_error": 0.06, "cells": 125, "mean_from_the_stack_with_no_layer": -0.085}, "r2SCAN": {"vacuum_step_hafnia_less_silica_eV": 0.022, "slab_gap_eV": 4.048, "highest_filled_state_shares": {"O": 0.94, "Si": 0.0, "Hf": 0.06, "Zr": 0.0, "Tb": 0.0}, "lowest_empty_state_shares": {"O": 0.66, "Si": 0.2, "Hf": 0.04, "Zr": 0.08, "Tb": 0.03}, "threshold_shift_V": -1.41, "largest_force_left_eV_per_angstrom": 0.051, "dopants": {"Tb": {"effective_coordination_number": 5.4, "oxygen_bond_angstrom": 2.271, "share_of_its_oxygens_on_Si": 0.71, "share_of_its_oxygens_on_Hf": 0.18}, "Zr": {"effective_coordination_number": 4.86, "oxygen_bond_angstrom": 2.077, "share_of_its_oxygens_on_Si": 0.24, "share_of_its_oxygens_on_Hf": 0.53}}, "Si_O_Si_bridges": 40, "oxygens_on_one_Si": 16, "O_O_bonds": 0}, "structure_from_the_learned_potentials": {"cell_angstrom": [10.5, 10.5, 29.0], "elements": "O O O Si O O Si Si O O O O O O Si O O Si Si O O O Si O O Si Si Si Si O O O Si Si O O O O O O O O O Si O Si O O O O O O Si Si Si O Si O Si O Si O O Si O Si Si O O O O O O O Hf O O O Hf O O O Hf O O O O Hf Hf Hf O Hf Hf Hf O Hf Hf O Hf O Hf Hf O O O Hf Hf O O O O O Hf O O O Hf O O O Hf Hf O Hf O Hf Hf O O O O O O O O O Hf O O O O O O O O O Zr O Tb Tb Tb O Zr O O O Zr O O O O Tb O O Zr O", "tags": "0010101110110011100001100000111101010111100011001100110001111111000011002121222112111212221121211121112122122111121222122221211111122211222212121111111111111111111111", "positions_angstrom": [[1.993, 1.491, 8.703], [4.124, 2.274, 7.306], [2.672, 8.952, 11.958], [9.264, 4.665, 5.782], [8.381, 8.53, 10.061], [5.684, 2.677, 5.274], [4.556, 9.53, 9.286], [4.675, 3.219, 10.867], [8.151, 0.611, 10.144], [8.797, 4.752, 7.336], [7.134, 9.2, 12.357], [0.652, 5.718, 9.536], [2.145, 7.383, 7.766], [10.11, 0.345, 8.458], [6.64, 5.281, 10.803], [0.041, 5.413, 12.308], [3.649, 3.321, 9.591], [0.971, 0.713, 7.695], [4.201, 2.12, 5.7], [4.209, 0.537, 5.338], [8.827, 8.846, 5.791], [2.205, 1.126, 11.977], [7.609, 9.772, 9.362], [0.707, 1.694, 6.413], [6.186, 9.282, 5.771], [2.077, 8.446, 6.533], [9.853, 7.606, 6.101], [4.667, 9.713, 6.159], [3.284, 10.467, 11.669], [0.425, 2.312, 13.324], [8.63, 7.256, 12.539], [6.979, 4.755, 9.276], [0.854, 7.152, 8.731], [8.118, 6.794, 16.498], [7.365, 2.613, 7.405], [5.094, 4.834, 11.089], [4.688, 10.034, 7.747], [3.864, 8.097, 9.76], [2.39, 6.304, 11.353], [1.174, 8.174, 9.961], [4.562, 0.191, 12.591], [10.065, 7.369, 7.727], [2.804, 2.816, 5.127], [7.881, 3.848, 8.323], [3.675, 0.095, 10.106], [9.447, 1.444, 9.586], [1.689, 9.894, 7.138], [1.978, 3.761, 7.404], [2.928, 3.618, 14.659], [6.583, 6.894, 10.88], [3.549, 8.567, 5.858], [7.71, 10.076, 7.794], [1.013, 2.237, 11.835], [1.028, 5.268, 11.067], [2.926, 2.761, 8.273], [8.186, 3.61, 5.108], [1.425, 3.113, 6.019], [6.071, 9.589, 9.83], [3.999, 6.627, 15.426], [4.234, 8.142, 15.998], [7.67, 7.958, 11.449], [2.311, 0.18, 14.727], [5.928, 2.264, 10.749], [2.568, 7.871, 10.752], [9.304, 6.249, 5.365], [7.235, 2.443, 5.783], [7.643, 9.903, 6.184], [7.726, 0.898, 5.492], [8.995, 2.946, 9.196], [1.486, 3.699, 11.204], [0.268, 4.088, 5.448], [0.856, 7.983, 5.55], [8.321, 4.915, 23.839], [9.55, 8.513, 20.229], [1.776, 3.162, 23.463], [1.782, 1.171, 19.311], [8.318, 1.416, 23.835], [0.305, 10.164, 22.078], [9.691, 8.413, 22.364], [4.283, 1.522, 20.175], [6.316, 0.381, 16.686], [0.303, 3.165, 22.076], [2.239, 3.818, 16.515], [7.103, 1.336, 19.335], [3.899, 3.119, 17.961], [3.028, 10.17, 21.88], [4.247, 8.497, 20.323], [1.777, 10.163, 23.465], [1.777, 6.662, 23.459], [7.028, 6.663, 23.467], [6.247, 3.011, 16.809], [2.879, 3.014, 19.763], [4.443, 8.415, 22.361], [3.15, 10.204, 19.767], [3.071, 8.415, 23.831], [8.371, 10.139, 19.746], [8.858, 5.25, 13.398], [6.946, 9.069, 18.897], [7.024, 3.162, 23.464], [1.268, 1.97, 16.433], [8.13, 3.172, 19.809], [10.352, 5.036, 18.317], [0.628, 1.414, 23.891], [9.333, 6.832, 17.632], [3.072, 4.912, 23.83], [9.691, 1.413, 22.364], [0.052, 1.639, 18.098], [5.88, 8.417, 23.892], [5.553, 3.162, 22.073], [1.892, 8.672, 19.563], [9.342, 1.328, 16.298], [0.07, 9.373, 14.478], [5.538, 1.64, 18.157], [3.03, 6.665, 21.875], [5.026, 6.042, 14.324], [5.556, 6.665, 22.077], [4.438, 1.412, 22.364], [0.63, 4.916, 23.889], [3.713, 4.882, 20.106], [8.279, 10.164, 21.88], [7.026, 10.163, 23.464], [9.689, 4.914, 22.364], [8.322, 8.413, 23.837], [5.419, 4.931, 17.881], [0.63, 8.411, 23.89], [3.18, 6.859, 19.715], [0.22, 8.261, 18.568], [6.35, 3.928, 19.319], [9.229, 3.233, 18.091], [3.749, 5.414, 16.538], [0.653, 4.887, 16.451], [8.278, 6.663, 21.881], [0.306, 6.663, 22.07], [5.879, 4.913, 23.888], [9.496, 1.501, 20.176], [8.396, 3.668, 14.504], [4.442, 4.913, 22.359], [5.877, 1.413, 23.89], [3.024, 3.159, 21.876], [3.07, 1.415, 23.839], [4.779, 6.76, 18.482], [8.275, 3.167, 21.88], [1.25, 6.375, 18.932], [5.558, 10.164, 22.071], [6.983, 5.779, 16.997], [8.469, 0.622, 13.987], [7.534, 2.123, 15.441], [7.437, 8.273, 16.194], [3.585, 5.09, 13.1], [6.726, 0.89, 12.291], [3.843, 1.707, 14.084], [9.449, 4.747, 20.171], [1.952, 8.759, 15.133], [3.928, 3.056, 12.296], [1.284, 8.645, 16.881], [6.02, 1.85, 14.124], [0.132, 0.953, 14.799], [1.304, 3.572, 18.624], [7.637, 4.715, 11.916], [2.595, 6.824, 14.534], [4.337, 10.359, 18.142], [8.451, 8.848, 14.212], [8.766, 6.519, 15.019], [9.864, 10.176, 18.3], [5.767, 9.027, 17.354], [10.448, 1.582, 10.821]]}, "structure_after_r2SCAN": {"cell_angstrom": [10.5, 10.5, 29.0], "elements": "O O O Si O O Si Si O O O O O O Si O O Si Si O O O Si O O Si Si Si Si O O O Si Si O O O O O O O O O Si O Si O O O O O O Si Si Si O Si O Si O Si O O Si O Si Si O O O O O O O Hf O O O Hf O O O Hf O O O O Hf Hf Hf O Hf Hf Hf O Hf Hf O Hf O Hf Hf O O O Hf Hf O O O O O Hf O O O Hf O O O Hf Hf O Hf O Hf Hf O O O O O O O O O Hf O O O O O O O O O Zr O Tb Tb Tb O Zr O O O Zr O O O O Tb O O Zr O", "tags": "0010101110110011100001100000111101010111100011001100110001111111000011002121222112111212221121211121112122122111121222122221211111122211222212121111111111111111111111", "positions_angstrom": [[1.993, 1.491, 8.703], [4.124, 2.274, 7.306], [2.688, 9.082, 11.92], [9.264, 4.665, 5.782], [8.455, 8.608, 10.017], [5.684, 2.677, 5.274], [4.585, 9.582, 9.293], [4.69, 3.348, 10.816], [8.128, 0.681, 10.109], [8.797, 4.752, 7.336], [7.205, 9.336, 12.28], [0.64, 5.759, 9.545], [2.145, 7.383, 7.766], [10.11, 0.345, 8.458], [6.741, 5.38, 10.784], [0.198, 5.526, 12.359], [3.665, 3.411, 9.538], [0.971, 0.713, 7.695], [4.201, 2.12, 5.7], [4.209, 0.537, 5.338], [8.827, 8.846, 5.791], [2.222, 1.237, 11.875], [7.623, 9.818, 9.357], [0.707, 1.694, 6.413], [6.186, 9.282, 5.771], [2.077, 8.446, 6.533], [9.853, 7.606, 6.101], [4.667, 9.713, 6.159], [3.331, 10.599, 11.659], [0.503, 2.551, 13.234], [8.77, 7.427, 12.467], [7.033, 4.814, 9.261], [0.854, 7.152, 8.731], [8.186, 7.204, 16.445], [7.365, 2.613, 7.405], [5.186, 4.945, 11.043], [4.688, 10.034, 7.747], [3.863, 8.173, 9.747], [2.444, 6.395, 11.29], [1.169, 8.227, 9.928], [4.582, 0.356, 12.606], [10.065, 7.369, 7.727], [2.804, 2.816, 5.127], [7.881, 3.848, 8.323], [3.758, 0.191, 10.101], [9.455, 1.466, 9.576], [1.689, 9.894, 7.138], [1.978, 3.761, 7.404], [3.134, 4.0, 14.573], [6.664, 6.993, 10.862], [3.549, 8.567, 5.858], [7.71, 10.076, 7.794], [1.036, 2.337, 11.743], [1.087, 5.335, 11.06], [2.926, 2.761, 8.273], [8.186, 3.61, 5.108], [1.425, 3.113, 6.019], [6.098, 9.599, 9.818], [4.207, 7.073, 15.258], [4.397, 8.6, 15.786], [7.748, 8.071, 11.416], [2.348, 0.513, 14.66], [5.935, 2.386, 10.687], [2.564, 7.977, 10.731], [9.304, 6.249, 5.365], [7.235, 2.443, 5.783], [7.643, 9.903, 6.184], [7.726, 0.898, 5.492], [9.017, 2.966, 9.174], [1.451, 3.754, 11.026], [0.268, 4.088, 5.448], [0.856, 7.983, 5.55], [8.495, 5.535, 23.646], [9.713, 9.08, 20.065], [1.95, 3.782, 23.27], [1.945, 1.766, 19.163], [8.492, 2.036, 23.642], [0.479, 10.784, 21.885], [9.865, 9.033, 22.171], [4.45, 2.094, 19.99], [6.499, 0.828, 16.596], [0.477, 3.785, 21.883], [2.388, 4.293, 16.383], [7.301, 1.871, 19.167], [4.034, 3.636, 17.797], [3.202, 10.79, 21.687], [4.404, 9.111, 20.131], [1.951, 10.783, 23.272], [1.951, 7.282, 23.266], [7.202, 7.283, 23.274], [6.364, 3.45, 16.638], [3.036, 3.574, 19.588], [4.617, 9.035, 22.168], [3.295, 10.792, 19.587], [3.245, 9.035, 23.638], [8.543, 10.703, 19.573], [8.968, 5.481, 13.394], [7.107, 9.601, 18.791], [7.198, 3.783, 23.271], [1.418, 2.445, 16.289], [8.302, 3.737, 19.619], [10.521, 5.58, 18.142], [0.802, 2.034, 23.698], [9.449, 7.328, 17.513], [3.246, 5.533, 23.636], [9.865, 2.033, 22.171], [0.204, 2.183, 17.95], [6.054, 9.037, 23.698], [5.727, 3.782, 21.88], [2.052, 9.261, 19.319], [9.472, 1.74, 16.201], [0.169, 9.678, 14.302], [5.71, 2.151, 18.017], [3.204, 7.285, 21.682], [5.254, 6.428, 14.205], [5.73, 7.285, 21.884], [4.612, 2.033, 22.171], [0.804, 5.536, 23.696], [3.956, 5.488, 19.784], [8.453, 10.784, 21.687], [7.2, 10.784, 23.27], [9.863, 5.534, 22.171], [8.496, 9.033, 23.644], [5.438, 5.478, 17.877], [0.804, 9.031, 23.697], [3.314, 7.492, 19.534], [0.348, 8.775, 18.411], [6.472, 4.369, 19.161], [9.397, 3.79, 17.897], [3.904, 5.907, 16.412], [0.841, 5.417, 16.276], [8.452, 7.284, 21.688], [0.48, 7.283, 21.876], [6.053, 5.533, 23.695], [9.679, 2.094, 19.982], [8.526, 3.928, 14.458], [4.616, 5.533, 22.166], [6.051, 2.033, 23.697], [3.198, 3.779, 21.683], [3.244, 2.035, 23.646], [4.911, 7.449, 18.264], [8.449, 3.787, 21.686], [1.398, 6.922, 18.815], [5.732, 10.784, 21.878], [7.067, 6.226, 17.018], [8.524, 0.865, 13.918], [7.588, 2.392, 15.365], [7.524, 8.679, 16.114], [3.798, 5.387, 13.023], [6.772, 1.052, 12.254], [3.922, 2.002, 14.071], [9.6, 5.328, 19.975], [2.044, 9.066, 14.928], [3.898, 3.242, 12.216], [1.379, 8.986, 16.675], [6.094, 2.16, 13.996], [0.222, 1.251, 14.733], [1.467, 4.127, 18.459], [7.773, 4.858, 11.883], [2.813, 7.178, 14.337], [4.464, 10.888, 17.949], [8.562, 9.102, 14.115], [8.796, 6.817, 14.977], [10.067, 10.705, 18.156], [5.864, 9.441, 17.311], [10.432, 1.597, 10.826]]}, "notes_on_the_results": {"known_limit": "Where our DFT code holds a lanthanide's 4f shell in the core, it uses pslibrary's PAW files with an added f projector. That projector was set by agreement with VASP, so a repeat in VASP isn't wholly independent. "}, "run_times": ["melt and quench of 2 cells with the learned potential PET-MAD, 64 runs (166 atoms): 2,493 to 5,575 s each on 4 vCPUs (AMD EPYC, Intel Xeon).", "r²SCAN relaxation in our DFT code, 127 runs (166 atoms): 112 to 939 s each on 16 vCPUs (AMD EPYC, Intel Xeon).", "HSE06 single point in our DFT code, 4 runs (166 atoms): 434 to 899 s each on 16 vCPUs (AMD EPYC, Intel Xeon)."]}